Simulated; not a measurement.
{"formula": "Ge5Te4S", "space_group": "Imm2", "property": "surface energy and band edges", "of": {"face": "(0 1 0)", "terminations": ["GeS, with Ge at 2.76 Å beneath it as cut", "Ge, with Te at 0.13 Å beneath it as cut"]}, "method": {"name": "r²SCAN+rVV10 on a slab, with HSE06 for the band edges that are marked so", "program": "dft", "known_error": "In our tests on ten faces, ionisation energies were on average 0.4 eV off in HSE06 and 0.8 in r²SCAN, and up to 1.1 and 1.7 too low (MgO), and seven faces' affinities 0.3 and 0.4 eV off on average, and up to 0.9 and 1.2; the surface energy is untested."}, "notes": ["The cut breaks 5.7 Ge–S (2.78 Å) and 5.7 Ge–Te (2.95 Å) bonds per nm², for the two new faces together.", "The slab's two sides differ, so its energy and stress are their means, and any pair of numbers is in the order of the terminations.", "The slab is bare and stoichiometric. A learned potential (PET-OMat) chose its cut and starting positions, from which r²SCAN+rVV10 relaxed it, with its middle held. A reconstruction may have been missed.", "The values leave out spin–orbit coupling."], "caution": "The crystal's structure or ground state is in some doubt; see the notes after the results.", "values": {"mean_surface_energy_J_per_m2": 0.23, "ionisation_energy_eV": [4.27, 4.35], "electron_affinity_eV": [3.95, 4.03], "ionisation_energy_hse06_eV": [4.26, 4.41], "electron_affinity_hse06_eV": [3.71, 3.86], "mean_tensile_surface_stress_averaged_over_directions_N_per_m": -0.3, "outer_atoms_move_out_from_slab_middle_A": [{"S": -0.16, "Ge": 0.0}, {"Ge": -0.24}]}, "structure": {"cell": {"a": 4.07, "b": 29.217, "c": 4.345}, "sites": [["Ge", "2a", 0, 0, 0], ["Ge", "4d", 0, 0.2, 0.0633], ["Ge", "4d", 0, 0.4055, 0.0676], ["Te", "4d", 0, 0.099, 0.1328], ["Te", "4d", 0, 0.3021, 0.1307], ["S", "2b", 0, 0.5, 0.1501]], "relaxed_in": "r²SCAN+rVV10", "starting_structure": "a calculated one from the Alexandria database", "slab": {"atoms": 20, "thickness_A": 29.2, "surface_cell": {"a": 4.07, "b": 4.34, "gamma": 90.0}}}, "ground_state": {"method": "r²SCAN+rVV10", "program": "dft", "energy_above_hull_meV_per_atom": 73, "magnetic_order": "none"}, "notes_on_the_results": {"notes": ["Another cut of this face gives 0.31 J/m², as the mean of its two sides.", "Another cut of this face gives 0.33 J/m².", "The remaining notes are on the crystal's structure and ground state.", "In r²SCAN+rVV10, a gap as narrow as this crystal's is often half the real one, or less."]}, "run_times": {"this_property": ["The learned potential PET-OMat, first guess at the structure, which DFT may not use (10 atoms): 8 s on 4 vCPUs (Intel Xeon).", "The learned potential PET-OMat, screening and relaxations of candidate slabs, 5 runs (at most 128 atoms): from 59 s (1 face) to 4.4 min (14 faces) on 16 vCPUs (AMD EPYC), summing to 11 min.", "r²SCAN+rVV10 single point, 25 runs: from 11 s (10 atoms, 119 k-points) to 8.2 min (120 atoms, 20 k-points, cell with vacuum) on 16 vCPUs (AMD EPYC), summing to 42 min.", "r²SCAN+rVV10 single point, 5 runs (10 atoms): from 10 s (16 k-points, cell with vacuum) to 33 s (120 k-points) on 4 vCPUs (AMD EPYC), summing to 86 s.", "r²SCAN+rVV10 single point, 6 runs: from 12 s (10 atoms, 49 k-points, cell with vacuum) to 1.9 min (10 atoms, 120 k-points) on 4 vCPUs, summing to 5.7 min.", "r²SCAN+rVV10 relaxation in a fixed cell, 2 runs (10 atoms, 36 k-points, cell with vacuum): 27 s (8 steps) and 44 s (6 steps) on 4 vCPUs.", "r²SCAN+rVV10 relaxation in a fixed cell, 6 runs (cell with vacuum): from 12 s (10 atoms, 36 k-points, 6 steps) to 2.1 min (90 atoms, 6 k-points, 8 steps) on 16 vCPUs (AMD EPYC), summing to 4.8 min.", "r²SCAN+rVV10 single point with band energies, 4 runs (cell with vacuum): from 29 s (20 atoms, 49 k-points, bands at 39 k-points) to 3.4 min (90 atoms, 7 k-points, bands at 15 k-points) on 16 vCPUs (AMD EPYC), summing to 4.9 min.", "r²SCAN+rVV10 single point with band energies (10 atoms, 81 k-points, bands at 1 k-point): 13 s on 4 vCPUs (AMD EPYC).", "HSE06 single point with band energies (10 atoms, 81 k-points, bands at 6 k-points): 3.6 min on 16 vCPUs (Intel Xeon).", "HSE06 single point, 4 runs (cell with vacuum): from 18 s (10 atoms, 16 k-points) to 4.4 min (60 atoms, 4 k-points) on 16 vCPUs (AMD EPYC), summing to 5.5 min.", "Together these used 20 vCPU-hours.", "These runs were for 10 cuts of its faces together."]}}